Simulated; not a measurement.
{"formula": "BiBrCl2", "space_group": "Cm", "property": "refractive index and optical absorption", "method": {"name": "r²SCAN+rVV10 by independent particles, moved to HSE06's gap, without excitons, local fields, phonons or spin–orbit coupling", "program": "dft", "known_error": "In our tests on 54 crystals with direct gaps over 1.2 eV, it missed the refractive index measured below the gap by 3% on average, while Abbe numbers were about a quarter too high, and absorption near the edge was often only half the measured."}, "notes": ["Local fields would lower the index and the absorption most for light polarised perpendicular to its layers. In our tests on four layered semiconductors, that index less the one within the layers was 0.2 to 0.6 too high, so a large birefringence may be half the real one, and a small one many times too small or of the wrong sign. If p, d or f levels of Bi form a band edge, spin–orbit coupling mixes them, which can brighten a weak or forbidden transition, though not one that parity forbids, and can shrink the spread between polarisations.", "The onsets share the error of HSE06's gap. In our tests on 56 compounds of Tl, Pb or Bi, HSE06 without spin–orbit coupling missed the measured gap by 0.5 eV on average, and was usually too wide.", "Coordinates of k are in the reciprocal axes of the conventional cell.", "The remaining notes are on the crystal's structure and ground state.", "Without spin–orbit coupling, the gap in r²SCAN+rVV10 of a compound of Pb, Bi or Po can be far wider than the real one, as it is in PbTe and Bi₂Te₃.", "With spin–orbit coupling a gap in r²SCAN+rVV10 is usually too narrow, so it needn't be nearer the real one than the gap without."], "caution": "Some of these results are doubtful; see the notes after them.", "structure": {"cell": {"a": 7.051, "b": 12.045, "c": 6.575, "beta": 110.81}, "sites": [["Bi", "4b", 0, 0.1662, 0], ["Br", "4b", 0.2414, 0.1674, 0.7308], ["Cl", "2a", 0.2314, 0, 0.2519], ["Cl", "2a", 0.7719, 0, 0.7472], ["Cl", "4b", 0.2542, 0.3264, 0.243]], "relaxed_in": "r²SCAN+rVV10", "starting_structure": "a guess, made by putting other elements into another crystal's structure, and relaxing or resizing it with learned potentials"}, "values": {"refractive_index_at_long_wavelengths": 2.13, "electronic_permittivity": 4.52, "refractive_index_at_589_nm": 2.23, "refractive_index_at_589_nm_by_polarisation": {"at 39° from c": 2.17, "along b": 2.23, "at 18° from a": 2.27}, "birefringence_at_long_wavelengths": 0.082, "birefringence_at_589_nm": 0.099, "abbe_number": 15, "onset_of_direct_absorption_at_1_per_μm_eV": 3.92, "onset_above_band_gap_eV": 0.11, "onset_of_direct_absorption_at_10_per_μm_eV": 4.34, "direct_absorption_at_589_nm_per_μm": 0, "efficiency_of_an_ideal_solar_cell_0.5_μm_thick_by_direct_absorption_percent": 0.1}, "ground_state": {"method": "r²SCAN+rVV10", "program": "dft", "energy_above_hull_meV_per_atom": 23, "magnetic_order": "none"}, "notes_on_the_results": {"notes": ["Every transition is moved up by 0.50 eV, which makes the least direct gap 3.89 eV, as in HSE06. The band gap in HSE06 is 3.81 eV, and without phonons nothing is absorbed between the two.", "The transition across r²SCAN+rVV10's least direct gap, at the zone-boundary point k = (0, 0, 0.5), is weak: its Kane energy 2|p|²/m is 0.96 eV, as a mean over polarisations. The first transition at that point whose mean Kane energy is 1 eV or more lies 0.81 eV higher.", "Some polarisation reaches 1 per μm at 3.89 eV, and at 4.19 eV all of them do, a spread of 0.30 eV. The first polarisation lies nearly perpendicular to the ab plane and the last at 5° from a, 87° apart.", "Up to 11 eV, the mean ε₂, smoothed by 0.1 eV, has a peak of 12 at 5.7 eV.", "Spin–orbit coupling, which is left out, narrows the least direct gap by 0.93 eV, and may move the onsets by as much. A solar cell's efficiency could be far from this one.", "The remaining notes are on the crystal's structure and ground state.", "An estimate puts this formula's other structure higher. It rests on a stored DFT result in the DFT code's r²SCAN+D4, shifted by a fit to the scale of the DFT code's r²SCAN+rVV10. Only the shift depends on a structure that a learned potential relaxed."]}, "run_times": {"this_property": ["HSE06 single point with band energies (8 atoms, 3×3×3 k-mesh, bands at 7 k-points): 11 s on 16 vCPUs (AMD EPYC).", "r²SCAN+rVV10 single point with independent-particle optics (8 atoms, 80 k-points, 82 bands, k·p interpolation between the k-points): 91 s on 4 vCPUs (Intel Xeon).", "r²SCAN+rVV10 single point with independent-particle optics (8 atoms, 80 k-points, 1 k-point for the optics, 19 empty bands): 58 s on 4 vCPUs (Intel Xeon).", "Together these used 13 vCPU-minutes."]}}